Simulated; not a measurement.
{"formula": "Mg2Ge", "space_group": "P4/nmm", "property": "orbital make-up of the electronic states", "method": {"name": "r²SCAN, with Löwdin's projections of the states", "program": "our DFT code", "known_error": "In our tests on 61 crystals, our DFT code and VASP agreed within 0.05 eV on a centre and 1 point on a share nine times in ten, but another choice of orbitals often changes a share by 10 to 60% of itself, and typically moves a centre by 0.1 eV, or by 0.3 for an early metal's d and 0.7 for a metal's p."}, "notes": ["Our DFT code projects the states on free atoms' orbitals, made orthogonal by Löwdin's method, and our own script averages over energy, so counts and shares are approximate.", "A shell's centre is the mean energy of the middle 80% of its filled states, over all its element's atoms, and its marks are the means around their 10% and 90% points. Its count includes its share of the bonds, so a formally empty shell has one too.", "Energies are from the Fermi level, and states are counted down to −17 eV. A shell may have gaps between its marks, so its centre is a mean and needn't be a level. Weight in a distant band can pull a mark far out, and the centre too.", "Densities of states are of both spins, and are converged to about 5%, except beside narrow peaks and in dips. Those at the Fermi level are averaged over about 0.1 eV, so beside a steep edge they take in its tail.", "The rest of the states lies in shells that aren't named, such as most elements' outer s, or in no orbital, as between the atoms. Most metals' empty p shells aren't projected on, so their neighbours' counts and shares take in part of that weight."], "structure": {"origin_choice": 2, "cell": {"a": 4.199, "c": 6.917}, "sites": [["Mg", "2a", 0.75, 0.25, 0], ["Mg", "2c", 0.25, 0.25, 0.3577], ["Ge", "2c", 0.25, 0.25, 0.7445]], "relaxed_in": "r²SCAN", "starting_structure": "a calculated one from the Alexandria database"}, "values": {"filled_shells": {"Ge 4s": {"electrons_per_atom": 1.7, "centre_eV": -8.46, "lower_mark_eV": -9.6, "upper_mark_eV": -4.3}, "Ge 4p": {"electrons_per_atom": 4.4, "centre_eV": -2.41, "lower_mark_eV": -4.6, "upper_mark_eV": -0.6}}, "states_at_the_fermi_level_per_eV_per_atom": 0.27, "mean_states_per_eV_per_atom_in_ranges_from_the_fermi_level": {"−1.5 to 0 eV": 0.37, "−0.3 to 0 eV": 0.29, "0 to 0.3 eV": 0.21, "0 to 1.5 eV": 0.22}, "shares_at_the_fermi_level_percent": {"Ge 4p": 68, "Ge 4s": 2, "the rest": 30}, "states_at_the_fermi_level_per_eV_per_atom_of_its_element": {"Ge 4s": 0.015, "Ge 4p": 0.55}}, "ground_state": {"method": "r²SCAN", "program": "our DFT code", "energy_above_hull_meV_per_atom": 129, "magnetic_order": "none"}, "notes_on_the_results": {"notes": ["Within 1.5 eV of the Fermi level the density of states, per eV and atom and averaged over about 0.1 eV, is highest (0.54) at −1.45 eV. Within 1.5 eV of the Fermi level it is lowest (0.16) at +0.40 eV.", "The remaining notes are on the crystal's structure and ground state.", "The crystal lies 129 meV per atom above another structure of this formula, a measured one (COD 9009014) in space group Fm-3m."]}, "run_times": {"this_property": ["Our DFT code, r²SCAN single point with density of states (6 atoms, 405 k-points, 2,560-point k-mesh for the density of states): 26 s on 4 vCPUs (AMD EPYC)."]}}